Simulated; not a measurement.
{"formula": "BiAm3Sn4O14", "space_group": "R-3m", "property": "refractive index and optical absorption", "method": {"name": "r²SCAN by independent particles, moved to HSE06's gap, without excitons, local fields, phonons or spin–orbit coupling", "program": "dft", "known_error": "We have no test on magnets, and in our tests on 54 other crystals with direct gaps over 1.2 eV, it missed the refractive index measured below the gap by 3% on average."}, "notes": ["Spin–orbit coupling, which is left out, splits a partly filled f shell, and may change the gap and this spectrum markedly.", "The onsets share the error of HSE06's gap. We have no test on such magnets, and in our tests on four magnetic dioxides of actinides HSE06 missed the measured gap by 0.3 eV on average.", "The remaining notes are on the crystal's structure and ground state.", "Nearly all the compounds of Am from which the hull is built are copies of like elements' compounds, so a missing competing phase is likelier than usual.", "A partly filled 5f shell has several states in r²SCAN, and a calculation can end in one that is up to 0.1 eV per atom above the lowest, with another gap and another ranking of the magnetic orders. In our tests against measurement, r²SCAN bound trivalent americium too weakly, by about 0.8 eV for each Am atom, and tetravalent by 0.4. So it can make americium divalent where it really isn't.", "The ground state's moments on americium are the spins alone, without the orbital moments that spin–orbit coupling brings. In trivalent americium, the usual kind, the orbital moment cancels the spin, so americium may really have no moment.", "r²SCAN puts the filled 5f levels of americium too high and the empty ones too low, so the real gap may be much wider than r²SCAN's, as it was by 1.5 to 2 eV in our tests of three dioxides.", "r²SCAN can choose the wrong magnetic order, or give one to a crystal that really has none."], "caution": "Some of these results are doubtful; see the notes after them.", "structure": {"cell": {"a": 7.49, "c": 18.314}, "sites": [["Bi", "3a", 0, 0, 0], ["Am", "9d", 0.5, 0, 0.5], ["Sn", "3b", 0, 0, 0.5], ["Sn", "9e", 0.5, 0, 0], ["O", "6c", 0, 0, 0.1263], ["O", "18h", 0.1379, 0.8621, 0.6943], ["O", "18h", 0.1389, 0.8611, 0.4445]], "relaxed_in": "r²SCAN", "starting_structure": "a guess, made by putting other elements into another crystal's structure, with its cell estimated from like compounds, by learned potentials and a fit to DFT's volumes"}, "values": {"refractive_index_at_long_wavelengths": 2.04, "electronic_permittivity": 4.16, "refractive_index_at_589_nm": 2.1, "refractive_index_at_589_nm_by_polarisation": {"across c": 2.13, "along c": 2.02}, "birefringence_at_long_wavelengths": 0.078, "birefringence_at_589_nm": 0.109, "abbe_number": 21, "onset_of_direct_absorption_at_1_per_μm_eV": 3.12, "onset_above_band_gap_eV": 0.14, "onset_of_direct_absorption_at_10_per_μm_eV": 3.25, "direct_absorption_at_589_nm_per_μm": 0, "efficiency_of_an_ideal_solar_cell_0.5_μm_thick_by_direct_absorption_percent": 3.1}, "ground_state": {"method": "r²SCAN", "program": "dft", "energy_above_hull_meV_per_atom": 6, "magnetic_order": "ferromagnetic", "kind_of_order_is_decided_in_this_method": false}, "notes_on_the_results": {"notes": ["Every transition is moved up by 2.47 eV, which makes the least direct gap 3.04 eV, as in HSE06. The band gap in HSE06 is 2.98 eV, and without phonons nothing is absorbed between the two.", "The transition across r²SCAN's least direct gap, at Γ, is forbidden or nearly so: its Kane energy 2|p|²/m is under 0.01 eV. No transition at that point up to 3.0 eV higher has a mean Kane energy of 1 eV.", "Some polarisation reaches 1 per μm at 3.11 eV, and at 3.23 eV all of them do, a spread of 0.12 eV. By axis, it is first reached at 3.11 eV across c and 3.23 eV along c.", "Up to 10 eV, the mean ε₂, smoothed by 0.1 eV, has 6 peaks, of which the lowest in energy and the most prominent are 1.4 at 3.3 eV, 1.3 at 3.8 eV, 4.1 at 7.3 eV and 4.7 at 8.9 eV.", "Sunlight (AM1.5G) offers 2.0 mA/cm² above the band gap of 2.98 eV, of which a film 500 nm thick on a mirror, with no reflection at its front, absorbs 1.3 by direct transitions. With only the radiative loss of a perfect absorber with that gap, a film's efficiency would be 3.1%. That is as uncertain as the absorption near the edge.", "The shift exceeds the gap that it corrects, so the strength of the absorption near the edge is uncertain. Where that absorption is strong, the index is uncertain too, even at long wavelengths. In a magnet one shift for all transitions is crude, and those within an ion's own shell, which colour many such crystals, are missing. With Bi and Am, spin–orbit coupling could lower the edge by anything from almost nothing to about 1.2 eV, and no value from this spectrum is corrected for that. If p, d or f levels of Bi and Am form a band edge, spin–orbit coupling mixes them, which can brighten a weak or forbidden transition, though not one that parity forbids, and can shrink the spread between polarisations. r²SCAN misplaces the f levels of Am, so the transitions from or to them are unreliable.", "The remaining notes are on the crystal's structure and ground state.", "The magnetic order is undecided, since the lowest states are too close to rank with confidence.", "The gap depends on the order: in r²SCAN and on the same k-points, another state, with opposed spins and no net moment, has a gap that is 0.12 eV wider."]}, "run_times": {"this_property": ["HSE06 single point with band energies, 2 runs (22 atoms, 3×3×3 k-mesh, bands at 3 k-points, spin-polarised): 2.6 to 3.8 min each on 16 vCPUs (Intel Xeon).", "PBEsol+U single point, 2 runs (22 atoms, 2×2×2 k-mesh, spin-polarised): 18 to 22 s each on 4 vCPUs (Intel Xeon).", "PBEsol+U search for the lowest filling of the orbitals (22 atoms, 2×2×2 k-mesh, spin-polarised, light settings): 16 s on 4 vCPUs (Intel Xeon).", "r²SCAN single point with independent-particle optics, 2 runs (22 atoms, 128 k-points, spin-polarised): 55 s (1 k-point for the optics, 65 empty bands) and 25 min (101 empty bands, k·p interpolation between the k-points) on 16 vCPUs (Intel Xeon).", "Together these used 8.8 vCPU-hours."]}}